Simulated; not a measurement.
{"formula": "USn2S4", "space_group": "Pbam", "property": "magnetic ground state among collinear orders", "method": {"name": "r²SCAN+rVV10", "program": "dft", "known_error": "On compounds of Ce, Yb and the actinides in our tests, it told rightly whether a magnet has a net moment or is an antiferromagnet in 29 of 41, and gave moments to 30 of 43 that have no magnetic order. Its competing phases and elements may have used any of our builds. Put on one zero, their energies agreed within 0.13 meV per atom in nine of ten, but about one magnetic run in fifty ended in another state."}, "notes": ["The moments are spins alone, and a site's is that within a sphere whose radius is about 0.4 of its atom's shortest bond.", "A label such as S1 counts that element's sites, in the structure's order.", "A partly filled 5f shell has several states in r²SCAN, and a calculation can end in one that is up to 0.1 eV per atom above the lowest, with another gap and another ranking of the magnetic orders.", "The moments on uranium are the spins alone, without the orbital moment, which opposes the spin and is usually as large or larger. The real moments on uranium, and their order, may be quite different, or they may vanish.", "r²SCAN puts the filled 5f levels of uranium too high and the empty ones too low, so the real gap may be much wider than r²SCAN's."], "caution": "Some of these results are doubtful; see the notes after them.", "structure": {"cell": {"a": 8.064, "b": 12.213, "c": 4.078}, "sites": [["U", "2a", 0, 0, 0], ["Sn", "4h", 0.0669, 0.2686, 0.5], ["S", "4g", 0.1302, 0.7978, 0], ["S", "4h", 0.1958, 0.072, 0.5]], "relaxed_in": "r²SCAN+rVV10", "starting_structure": "a calculated one from the Alexandria database"}, "values": {"magnetic_order": "ferromagnetic", "kind_of_order_is_decided_in_this_method": false, "net_moment_μB_per_formula_unit": 2.0, "magnetisation_T": 0.12, "site_moments_μB": {"U": 1.9, "S1": -0.04, "S2": -0.04}, "list_of_orders": [{"order": "parallel spins", "energy_meV_per_magnetic_atom": 0}, {"order": "spins opposed in none of the U–U pairs at 4.08 Å and half at 7.32 Å", "energy_meV_per_magnetic_atom": 0.2}, {"order": "spins opposed in none of the U–U pairs at 4.08 Å and all at 7.32 Å", "energy_meV_per_magnetic_atom": 0.3}, {"order": "spins opposed in half of the U–U pairs at 4.08 Å and none at 7.32 Å", "energy_meV_per_magnetic_atom": 7.8}, {"order": "spins opposed in all of the U–U pairs at 4.08 Å and none at 7.32 Å", "energy_meV_per_magnetic_atom": 14.9}]}, "ground_state": {"method": "r²SCAN+rVV10", "program": "dft", "energy_above_hull_meV_per_atom": 60}, "notes_on_the_results": {"notes": ["By their coarse meshes of k-points, the list's energies can be several meV off.", "The crystal's relaxation moved far from the starting structure.", "The magnetic order is undecided, since the lowest states are too close to rank with confidence. One of them has opposed spins and no net moment, and the values are for another.", "This is the lowest state found from eight collinear starts. The list's distances and energies, per U, are from rougher runs with fewer k-points, on the structure relaxed from parallel spins. With the full k-points, and relaxed only where that promised a gain, the best other state of short period (spins opposed in none of the pairs at 4.08 Å and all at 7.32 Å) lies 0.3 meV per U higher. An order that turns over less often, as with two layers up and two down, or unevenly, as with one spin in four, lies closer to parallel spins, at +0.2 meV per U with the full k-points, but isn't counted as the best other state. In the rougher runs, an opposed order at +0.3 meV per U has a gap in r²SCAN+rVV10 that is 0.06 eV wider than parallel spins'. The list leaves out further states, from +15.0 up.", "Its bands and formation energy have no values with spin–orbit coupling, since the further runs for that didn't find the crystal's gap again, even without the coupling.", "The sizes of their spin moments in μB with the coupling, and in brackets without it, are: U 1.78 (1.92), net 1.88 (2.00) per formula unit."]}}